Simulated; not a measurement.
{"title": "Selective deposition: LaCp₃ [tris(cyclopentadienyl)lanthanum] on a layer of the inhibitor SiMe₃(NMe₂) [(dimethylamino)trimethylsilane] on amorphous HfO₂ with 6.7 OH per nm²", "layer": {"each_molecule_binds_by": "SiMe₃(NMe₂) + H* → SiC₃H₉* + C₂H₇N", "note": "The layer is taken as given here, whether or not it would form and last at a process's temperature."}, "notation": "A star marks what is bound to the surface, and an inhibitor's group is written as its formula in square brackets.", "series": [{"series": "Selective deposition: LaCp₃ [tris(cyclopentadienyl)lanthanum] on a layer of SiMe₃(NMe₂) [(dimethylamino)trimethylsilane] on each surface", "what_changes": "the surface"}, {"series": "Selective deposition: each precursor on a layer of SiMe₃(NMe₂) [(dimethylamino)trimethylsilane] on amorphous HfO₂ with 6.7 OH per nm²", "what_changes": "the precursor"}, {"series": "Selective deposition: LaCp₃ [tris(cyclopentadienyl)lanthanum] on a layer of each inhibitor on amorphous HfO₂ with 6.7 OH per nm²", "what_changes": "the inhibitor"}], "method": {"slab": "The slab was cut from a glass that the learned potential PET-MAD-S 1.6 quenched from the melt, and that r²SCAN+rVV10 relaxed to zero stress. Its lower part is held, and carries three split water molecules. That potential placed the water, and annealed the slab, and r²SCAN+rVV10 then chose among several forms. Learned potentials proposed the layer's packing. For this record DFT relaxed all but the 49 held atoms of the slab's 141 (Hf₂₈Si₃C₉H₃₈O₆₃), in a periodic cell of 11.05 by 10.82 Å at 92° (1.19 nm²) that is 32.5 Å high. Those atoms and that height are the full layer's.", "dft": "Plane-wave PAW DFT in our DFT code, with a cutoff of 540 eV (around which the plane waves fade out), the Γ point alone, Gaussian smearing of 0.01 eV and a dipole correction. Each gas is one molecule in a box, at the same cutoff. Structures were converged on r²SCAN+rVV10's own forces, to 0.05 eV/Å, or at worst 0.1, unless a doubt says otherwise, by our optimiser, in which a learned potential only chooses the next point. Each energy is then a single point with a search for lower electronic states, magnetic ones included. The values in HSE06-D3(BJ), optB88-vdW, rev-vdW-DF2 and ωB97M-V are such single points on r²SCAN+rVV10's structures, and not those methods' own minima or saddles. VASP 6.6.1 repeated r²SCAN+rVV10's single points, with its own PAW datasets and a cutoff of 600 eV.", "search": "The structures were proposed by the potential PET-MAD (PET-MAD-S 1.6, learned from r²SCAN without spin), with D3(BJ) added. For binding, the whole precursor was dropped on the layer from up to 32 starts, and the lowest were briefly annealed with the layer. A reaction's own start counts as bound too, unless the potential's way in to it has a hump that would hinder it. A lower start behind such a hump is noted, or listed as a reaction if it binds by over 1.8 eV. Each search's energies count from the lowest, in DFT, of a few forms of the layer alone, among them any lower one that it had itself made. These reactions were searched, unless a note says otherwise: the sort that is fastest on the clean face and up to two others, at the roomiest places that the layer leaves, and the likeliest of a few sorts of attack on the inhibitor. For each, the precursor was lowered into the layer from up to 32 starts, held with its bonds half made, and annealed. The lowest structures were climbed to saddles, or scanned along those bonds. Where the top was low, the precursor was also drawn back out by stages, to look for a higher point on its way in. DFT then converged the best path's top and its products, but didn't follow the path between them. A saddle has a negative curvature in DFT along the reacting bonds, and may have soft unstable motions besides. Where none was reached, the top is a structure that springs held, without the springs' energy, which can lie above or below the true saddle. Where the way in has a top too, the values are for the one whose free energy at 500 K is estimated to be higher, and each rate takes whichever is higher by its own method and temperature. A second learned potential also annealed some of the best structures, and its structure is used where DFT found that clearly lower. A lower pose or path, or another reaction altogether, may exist.", "states": "All of these are r²SCAN+rVV10's, unless a key names another method. An atom's number is its place in the cell, and a bonded neighbour is any atom within about 1.3 times the sum of the covalent radii, which at a saddle can be a mere contact. Energies count from the surface before the step, with any arriving gas far away. A slab's gap and edges are those of the whole thin slab at its k-points, surface states and underside included, so they aren't the material's own. The dipole is the whole cell's, and is positive where its positive end is on top. The room above a site is the mean distance to the inhibitors' nearest heavy atom from points 1.5, 3 and 4.5 Å above it, each counted up to 6 Å. Positions are those of the precursor and the atoms that hold it, with the vacuum along +z.", "rates": "Rates are by transition-state theory, from each named method's energies on r²SCAN+rVV10's structures, with a value for each temperature. The spread is the range of the methods' logarithms. rev-vdW-DF2 and optB88-vdW are close kin, so their agreement shows little. Gases are ideal, with their translation, rigid rotation, symmetry number and spin. Calculated vibrations are r²SCAN+rVV10's harmonic ones, of the whole molecule and of the surface's light atoms that it engages. A small imaginary one counts as real, and any under 50 cm⁻¹ is raised to that. Estimated vibrations come from a rule of ours, which turns a gas's rigid motions into soft vibrations and is fitted to calculated ones, so their prefactors are only typical ones. On 919 calculated states, most of them outside that fit, it misses the free energy's thermal part by 12% on average (about 13-fold in a rate at 280 °C), and by far more with bulky ligands, so it's shifted to match a like calculated state where there is one. For a bulky precursor that is bonded or reacting on an insulator's layer, that shift instead comes from fits of ours to how tightly its structure is held, made on about 4,000 calculated states. With each face left out in turn, they miss those states' thermal part by 5% on average (about threefold in a rate at 250 °C). They're less sure in the most crowded states, and at a top that is no saddle. Every site is taken to cover 0.2 nm², to match the calculated one, to ignore its neighbours and to trap each molecule that strikes it while it's empty. Desorption follows from that by detailed balance. “At once” marks a constant over kT/h, about 10¹³ s⁻¹, where this theory fails and no spread is given. A reaction's rate is how fast an unreacted site is converted for good, if that were its only reaction. A product can fall back until its by-product leaves, or until a further step uses it up, which is assumed to take a second. Only the time that a site spends unreacted is counted, so a rate can exceed that step's. The rate includes the wait for a molecule, so it can't exceed the collisions, and methods that all reach that limit may still differ on the barrier. Tunnelling, other conformers and a weakly bound molecule's free gliding are left out, so the spread isn't the whole error. These are single steps on an ideal face, and not rates of growth."}, "known_errors": ["This method's transition states missed our check against measurements: r²SCAN+rVV10 put 18 of 19, mostly of small molecules on silicon and metals, lower against the gas than experiments do, and was off by 0.38 eV on average (76% of their mean size, or 3.7 decades in a rate at 250 °C), and rev-vdW-DF2 by 0.30 eV (59%). A second check judged r²SCAN+rVV10's mean errors by pass marks that we fixed beforehand. Its measurements are mostly of small molecules, and its desorptions mostly of weakly bound ones, near 200 K. The 55 free-energy barriers to desorption from metals were 22% off, mostly too high, which passes, but is no better than guessing one value for all (rev-vdW-DF2 was 30% off, mostly too low, and misses). Without Au and Ag r²SCAN+rVV10's error is 32%, which would miss. The 31 on bare oxides and graphite were 18% off, which passes (rev-vdW-DF2 was 29% off, and misses). The 20 prefactors of desorption were 1.5 decades off, mostly too high, which only just passes, but is no better than guessing one value for all. The 16 free-energy barriers to a first reaction on metals were 26% off, mostly too low, which misses (rev-vdW-DF2 was 26% off, mostly too low, and misses). The 14 free-energy barriers to a layer's decomposition on metals were 51% off, mostly too high, which misses, and is no better than guessing one value for all (rev-vdW-DF2 was 50% off, and misses). The worst was four times too high, in a perfect layer that left its fragments no free site, and 3 more layers gave no value. The 10 chances that a precursor reacts at a collision were 4.2 decades off, too high in 8, which misses, and is no better than guessing one value for all (rev-vdW-DF2 was 4.0 decades off, too high in 8, and misses). About half of those references are our estimates from the dose that saturates a face, whereas the calculation is for its best site. The 12 chances that H₂ or CH₄ reacts at a collision with a metal were 1.6 decades off, too high in 12, which passes (rev-vdW-DF2 was 1.0 decades off, too high in 10, and passes). The 43 full layers' densities were 27% off, which misses. On metals the outcome was right for 42 of 43 molecules that react on heating, and 18 of 27 that leave whole, which misses. Another 5 of its slowest cases hadn't ended. No rate was checked for a precursor of Mo, Ru or Hf, on a native oxide, or for any precursor on a layer.", "The layer is one packing in a small periodic cell, on an ideal slab, and a missing molecule repeats in every cell. A real layer has a range of gaps, and boundaries and dirt, and can spread aside to make room. A co-reactant can also change it, as by hydrolysing a silane's remaining ligands. So these numbers don't say whether a real film grows. No barrier in a layer has been checked against a measurement.", "Forty cases on layers were searched again, from another seed and with twice the effort. In r²SCAN+rVV10, 76 bound states moved by 0.06 eV on average (5% of the binding), and three were lower by 0.2 to 0.9 eV. 126 reactions' tops moved by 0.15 eV (13% of their mean distance from the gas's level): 12 were lower by 0.2 to 1.3 eV, and 14 higher by 0.2 to 1.0. So the fastest rate at 250 °C moved over a hundredfold on 17 of 75 faces. Both searches share their potentials and their rules for sites, and can miss the same path.", "Outside the rates, energies are electronic ones, extrapolated to no smearing, with no zero-point, thermal or entropy terms and no spin–orbit coupling. They hold for this slab and coverage, and the slab's size wasn't varied for this case.", "These are calculated steps on ideal slabs, and no forecast of whether or where a film grows, even where the methods agree. A rule that we built on such steps called 22 of 50 published cases of selective deposition rightly (44%), where always saying “no selectivity” gets 25."], "doubts": ["This is one patch of 1.2 nm² of one glass, whose sites differ from each other and from other patches'."], "on_the_full_layer": {"the_layer_alone": {"room_above_the_roomiest_site_Å": 3.7, "gap_eV": {"r²SCAN+rVV10": 4.37, "HSE06-D3(BJ)": 5.39}, "band_edges_from_the_vacuum_eV": {"r²SCAN+rVV10": {"highest_filled": -5.53, "lowest_empty": -1.16}, "HSE06-D3(BJ)": {"highest_filled": -6.22, "lowest_empty": -0.83}}, "dipole_e_Å": 0.61}, "binding": {"value": {"quantity": "adsorption energy of the whole precursor, which is negative where it binds", "eV": {"r²SCAN+rVV10": -1.13, "HSE06-D3(BJ)": -1.24, "optB88-vdW": -1.37, "rev-vdW-DF2": -0.94, "ωB97M-V": -1.3, "r²SCAN+rVV10 in VASP": -1.15}, "agreement": "The slab's 5 methods with dispersion agree on the sign, and span 0.43 eV, or 38% of r²SCAN+rVV10's value."}, "held_by": "no bond or hydrogen bond, going by distances", "shortest_distances_Å": {"its La to an inhibitor's H": 2.82}, "height_of_its_La_above_the_undisturbed_layer's_highest_heavy_atom_Å": 0.4, "bader_charge_of_the_bound_molecule_e": 0.01}, "reactions": [{"sort": "exchange of its C₅H₅ with the face's O–H", "equation": "O–H* + LaCp₃ → O–La(C₅H₅)₂* + CpH"}, {"sort": "an attack across the Si–O bond that anchors the inhibitor", "equation": "O–[C₃H₉Si]* + LaCp₃ → O–La(C₅H₅)₂* + [C₃H₉Si]C₅H₅"}], "not_searched": ["The clean face's reaction LaCp₃ → La(C₅H₅)₂* + C₅H₅* wasn't searched here."], "rates": {"celsius": [150, 250, 350], "gas_pressure_Pa": 10, "log10_collisions_with_a_site_per_second": [4.1, 4.1, 4.1], "the_whole_molecule": {"vibrations": "estimated", "entropy_of_adsorption_J_per_mol_K_at_250_C_and_1_bar": -185, "desorption": {"log10_prefactor_per_second_at_250_C": 17.6, "arrhenius_activation_energy_eV_at_250_C": {"r²SCAN+rVV10": 1.02, "rev-vdW-DF2": 0.82, "optB88-vdW": 1.26, "HSE06-D3(BJ)": 1.12, "ωB97M-V": 1.19}, "log10_rate_constant_per_second": {"r²SCAN+rVV10": [5.4, 7.7, 9.3], "rev-vdW-DF2": [7.7, 9.6, 10.9], "optB88-vdW": [2.6, 5.5, 7.4], "HSE06-D3(BJ)": [4.2, 6.7, 8.5], "ωB97M-V": [3.4, 6.1, 7.9], "spread": [5.1, 4.1, 3.5]}}, "log10_share_of_sites_taken_if_it_did_not_react": {"r²SCAN+rVV10": [-1.3, -3.6, -5.2], "rev-vdW-DF2": [-3.6, -5.5, -6.8], "optB88-vdW": [0.0, -1.4, -3.3], "HSE06-D3(BJ)": [-0.3, -2.6, -4.4], "ωB97M-V": [-0.1, -2.0, -3.9], "spread": [3.6, 4.1, 3.5]}}, "reactions": [{"equation": "O–H* + LaCp₃ → O–La(C₅H₅)₂* + CpH"}, {"equation": "O–[C₃H₉Si]* + LaCp₃ → O–La(C₅H₅)₂* + [C₃H₉Si]C₅H₅, where the inhibitor's group is in square brackets", "vibrations": "estimated", "over_its_transition_state_from_the_bound_molecule": {"log10_prefactor_per_second_at_250_C": 10.1, "log10_rate_constant_per_second": {"r²SCAN+rVV10": [-28.3, -20.9, -16.0], "rev-vdW-DF2": [-26.6, -19.6, -14.8], "optB88-vdW": [-25.9, -19.0, -14.3], "HSE06-D3(BJ)": [-29.4, -21.9, -16.7], "ωB97M-V": [-27.6, -20.4, -15.5], "spread": [3.5, 2.9, 2.4]}}, "log10_rate_per_site_per_second_if_it_were_the_only_reaction": {"r²SCAN+rVV10": [-29.5, -24.6, -21.2], "rev-vdW-DF2": [-30.2, -25.1, -21.6], "optB88-vdW": [-25.9, -20.4, -17.7], "HSE06-D3(BJ)": [-29.7, -24.5, -21.1], "ωB97M-V": [-27.6, -22.4, -19.3], "spread": [4.3, 4.7, 3.9]}}]}}, "on_the_layer_with_one_molecule_missing": {"the_layer_alone": {"room_above_the_roomiest_site_Å": 4.4, "gap_eV": {"r²SCAN+rVV10": 4.34, "HSE06-D3(BJ)": 5.36}, "band_edges_from_the_vacuum_eV": {"r²SCAN+rVV10": {"highest_filled": -5.65, "lowest_empty": -1.31}, "HSE06-D3(BJ)": {"highest_filled": -6.34, "lowest_empty": -0.99}}, "dipole_e_Å": 0.52}, "binding": {"value": {"quantity": "adsorption energy of the whole precursor, which is negative where it binds", "eV": {"r²SCAN+rVV10": -1.28, "HSE06-D3(BJ)": -1.51, "optB88-vdW": -1.52, "rev-vdW-DF2": -1.09, "ωB97M-V": -1.47, "r²SCAN+rVV10 in VASP": -1.3}, "agreement": "The slab's 5 methods with dispersion agree on the sign, and span 0.43 eV, or 34% of r²SCAN+rVV10's value."}, "held_by": "no bond or hydrogen bond, going by distances", "shortest_distances_Å": {"its La to an inhibitor's H": 2.64}, "height_of_its_La_above_the_undisturbed_layer's_highest_heavy_atom_Å": -0.3, "bader_charge_of_the_bound_molecule_e": 0.0}, "reactions": [{"sort": "exchange of its C₅H₅ with the face's O–H", "equation": "O–H* + LaCp₃ → O–La(C₅H₅)₂* + CpH"}, {"sort": "an attack across the Si–O bond that anchors the inhibitor", "equation": "O–[C₃H₉Si]* + LaCp₃ → O–La(C₅H₅)₂* + [C₃H₉Si]C₅H₅", "outcome": "DFT converged a saddle, which in the learned potential leads from the whole precursor to the products. On the way in between the inhibitors, the potential found no hump that lay above both its own top of the reaction and a level 1.1 eV under the gas.", "values": [{"quantity": "energy of the saddle, from the layer and the gas apart", "eV": {"r²SCAN+rVV10": 1.25, "HSE06-D3(BJ)": 1.07, "optB88-vdW": 0.92, "rev-vdW-DF2": 1.41, "ωB97M-V": 1.14, "r²SCAN+rVV10 in VASP": 1.23}, "agreement": "The slab's 5 methods with dispersion agree on the sign, and span 0.49 eV, or 39% of r²SCAN+rVV10's value."}, {"quantity": "barrier, from the bound precursor to the saddle", "eV": {"r²SCAN+rVV10": 2.53, "HSE06-D3(BJ)": 2.57, "optB88-vdW": 2.44, "rev-vdW-DF2": 2.5, "ωB97M-V": 2.62, "r²SCAN+rVV10 in VASP": 2.53}, "agreement": "The slab's 5 methods with dispersion span 0.18 eV, or 7% of r²SCAN+rVV10's value."}, {"quantity": "reaction energy with all the products on the surface, from the layer and the gas apart", "eV": {"r²SCAN+rVV10": -0.31, "HSE06-D3(BJ)": -0.54, "optB88-vdW": -0.69, "rev-vdW-DF2": -0.25, "ωB97M-V": -0.42, "r²SCAN+rVV10 in VASP": -0.34}, "agreement": "The slab's 5 methods with dispersion agree on the sign, and span 0.44 eV, or 142% of r²SCAN+rVV10's value."}, {"quantity": "reaction energy with its last product in the gas, from the layer and the gas apart", "eV": {"r²SCAN+rVV10": 0.19, "HSE06-D3(BJ)": 0.01, "optB88-vdW": 0.01, "rev-vdW-DF2": 0.17, "ωB97M-V": 0.17, "r²SCAN+rVV10 in VASP": 0.18}, "agreement": "The slab's 5 methods with dispersion agree on the sign, and span 0.18 eV, or 95% of r²SCAN+rVV10's value."}], "states": [{"state": "the reaction's top", "energy_eV": 1.25, "lengths_Å": {"Si117–C131": 2.15, "La130–O102": 2.43, "Si117–O102": 2.07, "La130–C131": 2.99, "La130–C132": 2.99, "La130–C133": 2.99, "La130–C134": 3.03, "La130–C135": 3.02}, "height_of_its_La_above_the_undisturbed_layer's_highest_heavy_atom_Å": -1.4, "bonded_neighbours_Å": {"O102": "Hf55 2.00, Si117 2.07, La130 2.43", "Si117": "C126 1.88, C122 1.90, C118 1.94, C131 2.15, O102 2.07", "La130": "O99 2.41, O102 2.43, 11 C at 2.80 to 3.03", "C131": "H136 1.09, C135 1.46, C132 1.47, Si117 2.15, La130 2.99"}, "bader_charges_e": {"O102": -1.39, "Si117": 2.85, "La130": 2.0, "C131": -0.47}, "gap_eV": {"r²SCAN+rVV10": 2.28, "HSE06-D3(BJ)": 3.04}, "dipole_e_Å": 0.47}, {"state": "the products on the surface", "energy_eV": -0.31, "lengths_Å": {"Si117–C131": 1.93, "La130–O102": 2.23, "Si117–O102": 4.85, "La130–C131": 5.0, "La130–C132": 4.18, "La130–C133": 3.32, "La130–C134": 3.79, "La130–C135": 4.77}, "height_of_its_La_above_the_undisturbed_layer's_highest_heavy_atom_Å": -1.4, "bonded_neighbours_Å": {"O102": "Hf55 1.92, La130 2.23", "Si117": "C126 1.87, C118 1.87, C122 1.87, C131 1.93", "La130": "O102 2.23, O99 2.45, 10 C at 2.82 to 3.02", "C131": "H136 1.10, C132 1.47, C135 1.48, Si117 1.93"}, "bader_charges_e": {"O102": -1.29, "Si117": 2.91, "La130": 2.01, "C131": -0.62}, "gap_eV": {"r²SCAN+rVV10": 3.54, "HSE06-D3(BJ)": 4.29}, "dipole_e_Å": 0.56}, {"state": "the surface without what leaves", "energy_eV": 0.19, "lengths_Å": {"La130–O102": 2.2}, "height_of_its_La_above_the_undisturbed_layer's_highest_heavy_atom_Å": -1.4, "bonded_neighbours_Å": {"O102": "Hf55 1.91, La130 2.20", "La130": "O102 2.20, O99 2.46, 10 C at 2.83 to 2.90"}, "bader_charges_e": {"O102": -1.28, "La130": 2.0}, "gap_eV": {"r²SCAN+rVV10": 3.71, "HSE06-D3(BJ)": 4.52}, "dipole_e_Å": 0.26}]}], "not_searched": ["The clean face's reaction LaCp₃ → La(C₅H₅)₂* + C₅H₅* wasn't searched here."], "rates": {"celsius": [150, 250, 350], "gas_pressure_Pa": 10, "log10_collisions_with_a_site_per_second": [4.1, 4.1, 4.1], "the_whole_molecule": {"vibrations": "estimated", "entropy_of_adsorption_J_per_mol_K_at_250_C_and_1_bar": -213, "desorption": {"log10_prefactor_per_second_at_250_C": 19.0, "arrhenius_activation_energy_eV_at_250_C": {"r²SCAN+rVV10": 1.17, "rev-vdW-DF2": 0.98, "optB88-vdW": 1.41, "HSE06-D3(BJ)": 1.4, "ωB97M-V": 1.36}, "log10_rate_constant_per_second": {"r²SCAN+rVV10": [5.0, 7.7, 9.5], "rev-vdW-DF2": [7.3, 9.6, 11.1], "optB88-vdW": [2.2, 5.4, 7.6], "HSE06-D3(BJ)": [2.3, 5.5, 7.7], "ωB97M-V": [2.7, 5.9, 7.9], "spread": [5.1, 4.2, 3.5]}}, "log10_share_of_sites_taken_if_it_did_not_react": {"r²SCAN+rVV10": [-0.9, -3.6, -5.4], "rev-vdW-DF2": [-3.2, -5.5, -7.0], "optB88-vdW": [0.0, -1.3, -3.5], "HSE06-D3(BJ)": [0.0, -1.4, -3.6], "ωB97M-V": [0.0, -1.8, -3.9], "spread": [3.2, 4.2, 3.5]}}, "reactions": [{"equation": "O–H* + LaCp₃ → O–La(C₅H₅)₂* + CpH"}, {"equation": "O–[C₃H₉Si]* + LaCp₃ → O–La(C₅H₅)₂* + [C₃H₉Si]C₅H₅, where the inhibitor's group is in square brackets", "vibrations": "estimated", "over_its_transition_state_from_the_bound_molecule": {"log10_prefactor_per_second_at_250_C": 12.3, "log10_rate_constant_per_second": {"r²SCAN+rVV10": [-17.7, -12.0, -8.1], "rev-vdW-DF2": [-17.3, -11.7, -7.8], "optB88-vdW": [-16.6, -11.1, -7.3], "HSE06-D3(BJ)": [-18.2, -12.4, -8.4], "ωB97M-V": [-18.7, -12.8, -8.8], "spread": [2.1, 1.7, 1.5]}}, "log10_rate_per_site_per_second_if_it_were_the_only_reaction": {"r²SCAN+rVV10": [-18.6, -15.6, -13.5], "rev-vdW-DF2": [-20.5, -17.2, -14.9], "optB88-vdW": [-16.6, -12.4, -10.8], "HSE06-D3(BJ)": [-18.2, -13.8, -12.0], "ωB97M-V": [-18.8, -14.6, -12.7], "spread": [3.9, 4.8, 4.1]}}]}}, "run_times": ["annealing of the layer with the learned potential PET-MAD and D3(BJ), 2 runs (129 to 141 atoms): 707 to 1,006 s each on 16 vCPUs (AMD EPYC).", "search for the precursor's poses on the layer with the learned potential PET-MAD and D3(BJ), 2 runs (160 to 172 atoms): 966 to 1,130 s each on 16 vCPUs (AMD EPYC).", "search for the precursor's reaction in the layer with the learned potential PET-MAD and D3(BJ), 4 runs (160 to 172 atoms): 2,705 to 3,454 s each on 16 vCPUs (AMD EPYC).", "r²SCAN+rVV10 relaxation of a molecule in our DFT code, with the learned potential PET-MAD choosing the steps (31 atoms): 127 s on 16 vCPUs (Intel Xeon).", "r²SCAN+rVV10 single point of a molecule in our DFT code, with a search for lower electronic states (31 atoms): 135 s on 16 vCPUs (Intel Xeon).", "r²SCAN+rVV10 relaxation in our DFT code, with the learned potential PET-MAD choosing the steps, 21 runs (129 to 172 atoms): 34 to 508 s each on 16 vCPUs (AMD EPYC, Intel Xeon).", "anneals by molecular dynamics, and relaxations with a learned potential, and not DFT, 6 runs (160 to 172 atoms): 114 to 172 s each on one shared H100.", "r²SCAN+rVV10 single point in our DFT code, with a search for lower electronic states, 17 runs (129 to 172 atoms): 132 to 742 s each on 16 vCPUs (AMD EPYC, Intel Xeon).", "r²SCAN+rVV10 search for a saddle in our DFT code, with the learned potential PET-MAD choosing the steps, 6 runs (160 to 172 atoms): 104 to 398 s each on 16 vCPUs (AMD EPYC, Intel Xeon).", "r²SCAN+rVV10 relaxation of a molecule in our DFT code, with the learned potential PET-MAD choosing the steps, 3 runs (11 to 23 atoms): 29 to 128 s each on 8 vCPUs (AMD EPYC, Intel Xeon).", "r²SCAN+rVV10 single point of a molecule in our DFT code, with a search for lower electronic states, 3 runs (11 to 23 atoms): 53 to 244 s each on 8 vCPUs (AMD EPYC, Intel Xeon).", "rev-vdW-DF2 single point in our DFT code, with a search for lower electronic states, 3 runs (129 to 141 atoms): 90 to 169 s each on 16 vCPUs (AMD EPYC, Intel Xeon).", "optB88-vdW single point in our DFT code, with a search for lower electronic states, 3 runs (129 to 141 atoms): 83 to 118 s each on 16 vCPUs (AMD EPYC, Intel Xeon).", "HSE06-D3(BJ) single point in our DFT code, with a search for lower electronic states (141 atoms): 21 s on one H100.", "ωB97M-V single point in our DFT code, with a search for lower electronic states (141 atoms): 47 s on one H200.", "rev-vdW-DF2 single point of a molecule in our DFT code, with a search for lower electronic states (31 atoms): 188 s on 16 vCPUs (Intel Xeon).", "optB88-vdW single point of a molecule in our DFT code, with a search for lower electronic states (31 atoms): 22 s on 16 vCPUs (AMD EPYC).", "HSE06-D3(BJ) single point of a molecule in our DFT code, with a search for lower electronic states, 3 runs (23 to 31 atoms): 37 to 66 s each on 16 vCPUs (AMD EPYC, Intel Xeon).", "ωB97M-V single point of a molecule in our DFT code, with a search for lower electronic states, 3 runs (23 to 31 atoms): 168 to 208 s each on 16 vCPUs (AMD EPYC, Intel Xeon).", "rev-vdW-DF2 single point of a molecule in our DFT code, with a search for lower electronic states, 3 runs (11 to 23 atoms): 24 to 102 s each on 8 vCPUs (AMD EPYC, Intel Xeon).", "optB88-vdW single point of a molecule in our DFT code, with a search for lower electronic states, 3 runs (11 to 23 atoms): 17 to 112 s each on 8 vCPUs (AMD EPYC, Intel Xeon).", "HSE06-D3(BJ) single point of a molecule in our DFT code, with a search for lower electronic states (11 atoms): 21 s on 8 vCPUs (AMD EPYC).", "ωB97M-V single point of a molecule in our DFT code, with a search for lower electronic states (11 atoms): 65 s on 8 vCPUs (AMD EPYC).", "rev-vdW-DF2 single points on 7 structures in our DFT code, with a search for lower electronic states, 2 runs (160 to 172 atoms): 451 to 675 s each on 16 vCPUs (AMD EPYC, Intel Xeon).", "optB88-vdW single points on 7 structures in our DFT code, with a search for lower electronic states, 2 runs (160 to 172 atoms): 447 to 580 s each on 16 vCPUs (AMD EPYC).", "HSE06-D3(BJ) single points on 7 structures in our DFT code, with a search for lower electronic states, 2 runs (160 to 172 atoms): 3,943 to 11,904 s each on 16 vCPUs (AMD EPYC, Intel Xeon).", "ωB97M-V single points on 7 structures in our DFT code, with a search for lower electronic states, 2 runs (160 to 172 atoms): 13,317 to 23,115 s each on 16 vCPUs (AMD EPYC, Intel Xeon).", "HSE06-D3(BJ) single point in our DFT code, with a search for lower electronic states (129 atoms): 415 s on 16 vCPUs (AMD EPYC).", "ωB97M-V single point in our DFT code, with a search for lower electronic states (129 atoms): 1,661 s on 16 vCPUs (AMD EPYC).", "HSE06-D3(BJ) single point in our DFT code, with a search for lower electronic states (129 atoms): 23 s on one H200.", "ωB97M-V single point in our DFT code, with a search for lower electronic states (129 atoms): 60 s on one H100.", "r²SCAN+rVV10 force constants by finite differences in our DFT code, 5 runs (31 to 160 atoms): 954 to 4,261 s each on 16 vCPUs (AMD EPYC, Intel Xeon)."]}